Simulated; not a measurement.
{"case": "O as an interstitial at the interface of Er₃Si₅(11-21) on Si(001)", "method": "The results below are calculated by density functional theory, and not measured. Each follows the name of its functional. The learned potential PET-MAD relaxed 318 starting structures. From its lowest, the roomiest holes, forms found in other regions and displacements of the best, r²SCAN in our DFT code (PAW, 500 eV, Gaussian smearing of 0.1 eV) relaxed 37 to 0.02 eV/Å on a shifted 3×3 k-mesh, and gave the listed sites' values on 6×6. The slab has a dipole correction. Its two ends are held, at the distance that PET-MAD's relaxation or else the clean cell gave, unless r²SCAN's stress across it was over 0.3 GPa and so reset that. HSE06, also in our DFT code, ran on the whole cell at r²SCAN's structures. Its value is its difference from r²SCAN on 2×2, added to r²SCAN's. Band edges are the bulk crystal's in the same functional, placed in the cell by the potential at its atoms. For the lower density, only each region's lowest site, and any undistorted rival of a distorted one, were relaxed again by r²SCAN in a wider cell, with spin where they had it and values on 2×2. The meshes leave a change of under about 0.03 eV between the densities unresolved. Er is trivalent, with its 4f shell in the core, and PET-MAD was given Y in its place. A site has spin only where a moment is given. Nothing has spin–orbit coupling.", "check_against_measurements": "This method failed its check against measurements: r²SCAN missed 14 segregation and partition energies at silicides and germanides by 0.46 eV (root mean square), against 0.28 eV for guessing zero, though nearly all of those rest on one study each and about half weren't at equilibrium. Its shifts at the lowest site missed 22 measured changes in the effective barrier, mostly at unknown densities of dopant, by 0.26 eV, against 0.29 eV for guessing no change, and had the right sign for only 11 of the 15 that were 0.1 eV or more. No measurement tested the segregation energy from the semiconductor's interior, which site is lowest, the barriers themselves, or any value in HSE06 or at the lower density.", "numerical_checks": "In 24 cases at contacts, r²SCAN single points in VASP came within 0.08 eV of our DFT code's for one segregation energy each and any shift, and a finer k-mesh moved those by up to 0.04 eV. A longer search found no lower site for that energy but for a form of Se in Si that only a dense sheet can take. A slab thinner by a fifth moved four dopants' energies at one contact by up to 0.07 eV from the semiconductor's interior and 0.13 eV from the metal's.", "limits": "This is one ordered interface at 0 K, with one dopant atom in each cell. It has no steps, dislocations, vacancies, clusters or second phases, which can dominate a real sample, and nothing tests whether so much of the dopant would dissolve.", "interface": "Calculated figures here are r²SCAN's, unless another method is named. Er₃Si₅ (AlB₂ type with ordered vacancies, space group P-62m, with a = 6.52 and c = 4.12 Å before straining) is laid with its (11-21) face on Si(001), and its [−1 1 0 0] direction along the semiconductor's [0 1 0]. The semiconductor has r²SCAN's own lattice, and the contact is strained to fit it, by −3.7% along that direction and +3.6% across it. This orientation was picked because it fits a small cell, and needn't be the one in which a real film grows. The Si ends in a plane of 4 Si, with 1 bond between those atoms. The next plane has 2 Si, and the one over it 1 Si. At the interface, 1 Si lies off the contact's own sites, and is counted with it. The bonds from the semiconductor to the contact, up to 1.2 times the sum of the covalent radii, are 5 Si–Si of 2.31 to 2.43 Å and 4 Si–Er of 3.00 to 3.33 Å. The contact lacks 1 Si, whose site 2.0 Å over the boundary is empty. The slab has 29 Å of the semiconductor under 15 Å of the contact. The contact's far face is held on the strained crystal's sites, and is bare. Hydrogen closes every bond of the semiconductor's far face. The learned potential PET-MAD searched over where each crystal ends and how the two lie, with single atoms of Er and Si added or removed, and r²SCAN relaxed 10 of its lowest structures. The lowest of those was taken. Short anneals with that potential then found no lower arrangement of the same atoms, and in r²SCAN another is only 0.18 eV higher. Er has its 4f shell in the core, and in that search the learned potential treated it as yttrium. The search may have missed a lower structure, and kept only abrupt ones, so any mixing or further reaction of the two crystals is left out. The structure wasn't compared with a measured one.", "definitions": "The segregation energy is that of the cell with O on the lowest site found at the interface, less that with it on the lowest found in one side's interior, both as an interstitial. It is negative where the dopant prefers the interface, which reaches from about 2.6 Å under the boundary to 3.4 Å over it. The boundary is the height at which Si, below, meets Er₃Si₅. The energies in sites count from that lowest site at the interface. Every cell is neutral and has one dopant, so in an interior too the dopants form a sheet. Its carriers can pass to the other side, 1 to 2 nm away, so that reference isn't a bulk crystal's at a set Fermi level. The shift is the doped cell's barrier for electrons less the clean cell's, from the electrostatic potential at the deep atoms of each side, so that it includes any band bending in the first 1 to 2 nm. The barrier for holes changes by as much the other way. A barrier lies between the Fermi level and a band edge of bulk Si, and is negative where the Fermi level is in that band. O was also tried in place of Er or Si, with DFT only where the potential put that near the lowest. Sites that replace different atoms are compared at the chemical potentials that the crystals Si and Er₃Si₅ set.", "warnings": ["HSE06 had a coarse k-mesh here, on which other contacts' shifts were up to about 0.1 eV off."], "dopant_density_in_1e14_per_cm2": 1.69, "segregation_energy_eV": {"from the interior of Si": {"r2SCAN": -1.87, "HSE06": -1.81}, "from the interior of Er₃Si₅": {"r2SCAN": -0.85, "HSE06": -0.97}}, "electron_barrier_shift_eV": {"r2SCAN": -0.27, "HSE06": -0.31}, "lowest_site_at_the_interface": {"relaxed_in": "r2SCAN", "place": "the interface", "sort": "as an interstitial", "height_over_the_boundary_A": 0.7, "neighbours": "1 Si at 1.67 Å and 2 Er at 2.19 to 2.26 Å"}, "partition_energy_eV": {"inside Er₃Si₅ less inside Si": {"r2SCAN": -1.02, "HSE06": -0.84}}, "barriers_eV": {"r2SCAN": {"clean": {"for electrons": 0.58, "for holes": 0.2}, "doped": {"for electrons": 0.31, "for holes": 0.47}}, "HSE06": {"clean": {"for electrons": 0.77, "for holes": 0.38}, "doped": {"for electrons": 0.46, "for holes": 0.69}}}, "at_a_lower_density_in_r2SCAN": {"dopant_density_in_1e14_per_cm2": 0.42, "segregation_energy_eV": {"from the interior of Si": -1.86, "from the interior of Er₃Si₅": -0.88}, "electron_barrier_shift_eV": -0.06, "neighbours_at_the_interface": "1 Si at 1.67 Å and 2 Er at 2.18 to 2.25 Å"}, "sites": [{"relaxed_in": "r2SCAN", "place": "the interior of Si", "sort": "as an interstitial", "height_over_the_boundary_A": -15.3, "neighbours": "2 Si at 1.62 to 1.63 Å", "counts_as_the_interface": false, "energy_eV": {"r2SCAN": 1.88}}, {"relaxed_in": "r2SCAN", "place": "the interior of Si", "sort": "as an interstitial", "height_over_the_boundary_A": -14.5, "neighbours": "2 Si at 1.62 to 1.63 Å", "counts_as_the_interface": false, "energy_eV": {"r2SCAN": 1.87, "HSE06": 1.81}}, {"relaxed_in": "r2SCAN", "place": "the interface", "sort": "as an interstitial", "height_over_the_boundary_A": 0.7, "neighbours": "1 Si at 1.67 Å and 2 Er at 2.19 to 2.26 Å", "counts_as_the_interface": true, "energy_eV": {"r2SCAN": 0.0, "HSE06": 0.0}, "electron_barrier_shift_eV": {"r2SCAN": -0.27, "HSE06": -0.31}}, {"relaxed_in": "r2SCAN", "place": "the interface", "sort": "as an interstitial", "height_over_the_boundary_A": 2.5, "neighbours": "1 Si at 1.72 Å and 3 Er at 2.14 to 2.58 Å", "largest_move_of_another_atom_A": 0.7, "counts_as_the_interface": true, "energy_eV": {"r2SCAN": 0.38}, "electron_barrier_shift_eV": {"r2SCAN": -0.04}}, {"relaxed_in": "r2SCAN", "place": "the interface", "sort": "as an interstitial", "height_over_the_boundary_A": 3.1, "neighbours": "1 Si at 1.74 Å and 3 Er at 2.31 to 2.41 Å", "counts_as_the_interface": true, "energy_eV": {"r2SCAN": 0.48}, "electron_barrier_shift_eV": {"r2SCAN": -0.05}}, {"relaxed_in": "r2SCAN", "place": "the interface", "sort": "as an interstitial", "height_over_the_boundary_A": 3.4, "neighbours": "1 Si at 1.75 Å and 3 Er at 2.18 to 2.26 Å", "counts_as_the_interface": true, "energy_eV": {"r2SCAN": 0.37}, "electron_barrier_shift_eV": {"r2SCAN": 0.06}}, {"relaxed_in": "r2SCAN", "place": "the interior of Er₃Si₅", "sort": "as an interstitial", "height_over_the_boundary_A": 6.2, "neighbours": "1 Si at 1.71 Å and 3 Er at 2.20 to 2.41 Å", "counts_as_the_interface": false, "energy_eV": {"r2SCAN": 0.85, "HSE06": 0.97}}, {"relaxed_in": "r2SCAN", "place": "the interior of Er₃Si₅", "sort": "as an interstitial", "height_over_the_boundary_A": 10.6, "neighbours": "1 Si at 1.71 Å and 3 Er at 2.19 to 2.40 Å", "counts_as_the_interface": false, "energy_eV": {"r2SCAN": 0.97}}], "change_in_an_electrons_potential_energy": {"about": "In r²SCAN, with the dopant on that lowest site: the median over the other atoms in slices of 4 Å, against the deep atoms of Si.", "height_over_the_boundary_A": [-29, -26, -22, -18, -14, -10, -6, -2, 2, 6, 10, 14], "eV": [0.0, 0.0, 0.0, 0.0, 0.0, 0.0, -0.01, 0.01, 0.14, 0.26, 0.27, 0.27]}, "structures": {"about": "Cartesian positions in Å, both relaxed in r²SCAN. The doped one has the lowest site at the interface, and began from PET-MAD's relaxed structure. Atoms count from 1.", "cell": [[7.6993, 0.0, 0.0], [0.0, 7.6993, 0.0], [0.0, 0.0, 58.9271]], "boundary_z": 36.98, "held_atoms": [1, 2, 9, 10, 17, 18, 25, 26, 33, 34, 35, 36, 37, 38, 39, 40, 138, 139, 140, 141, 142, 143, 144, 145], "clean": ["Si 1.615 5.769 7.873", "Si 1.963 7.694 9.159", "Si 3.884 3.845 10.519", "Si 3.847 5.770 11.878", "Si 5.772 1.921 13.239", "Si 5.775 3.846 14.600", "Si 0.000 7.695 15.962", "Si 7.700 1.922 17.323", "Si 1.615 1.920 7.874", "Si 1.963 3.845 9.159", "Si 3.884 7.695 10.518", "Si 3.847 1.920 11.879", "Si 5.772 5.770 13.239", "Si 5.775 7.695 14.600", "Si 0.000 3.846 15.962", "Si 7.700 5.770 17.324", "Si 5.465 5.769 7.873", "Si 5.813 7.694 9.159", "Si 0.034 3.845 10.518", "Si 7.697 5.770 11.878", "Si 1.922 1.921 13.239", "Si 1.925 3.846 14.600", "Si 3.850 7.695 15.961", "Si 3.850 1.921 17.321", "Si 5.465 1.920 7.873", "Si 5.813 3.845 9.159", "Si 0.034 7.695 10.518", "Si 7.697 1.920 11.878", "Si 1.922 5.770 13.239", "Si 1.925 7.695 14.600", "Si 3.850 3.846 15.961", "Si 3.849 5.771 17.322", "H 0.142 5.769 7.671", "H 2.182 5.769 6.500", "H 2.180 1.920 6.500", "H 0.142 1.920 7.673", "H 3.991 5.769 7.671", "H 6.031 5.769 6.500", "H 3.992 1.920 7.669", "H 6.032 1.920 6.500", "Si 1.926 5.771 18.685", "Si 1.926 7.697 20.045", "Si 3.851 3.846 21.412", "Si 3.851 5.774 22.771", "Si 5.779 1.920 24.134", "Si 5.778 3.849 25.491", "Si 0.004 7.696 26.875", "Si 0.005 1.936 28.227", "Si 1.942 5.762 29.595", "Si 1.930 0.005 30.935", "Si 3.871 3.848 32.411", "Si 1.926 1.922 18.684", "Si 1.927 3.846 20.047", "Si 3.851 7.697 21.408", "Si 3.851 1.920 22.774", "Si 5.780 5.773 24.130", "Si 5.784 7.694 25.497", "Si 0.003 3.852 26.855", "Si 0.005 5.763 28.237", "Si 1.948 1.926 29.573", "Si 1.977 3.831 30.963", "Si 3.859 0.021 32.294", "Si 5.774 5.771 18.684", "Si 5.774 7.697 20.044", "Si 7.699 3.846 21.405", "Si 7.699 5.772 22.763", "Si 1.921 1.921 24.130", "Si 1.921 3.850 25.484", "Si 3.849 7.692 26.841", "Si 3.848 1.921 28.188", "Si 5.757 5.768 29.574", "Si 5.757 0.011 30.903", "Si 0.003 3.819 32.230", "Si 5.774 1.922 18.683", "Si 5.773 3.846 20.046", "Si 7.699 7.697 21.404", "Si 7.699 1.921 22.766", "Si 1.921 5.775 24.126", "Si 1.918 7.696 25.493", "Si 3.846 3.850 26.839", "Si 3.845 5.770 28.204", "Si 5.756 1.938 29.559", "Si 5.740 3.846 30.945", "Si 7.675 0.009 32.251", "Si 3.876 5.853 33.714", "Si 5.837 1.866 35.117", "Si 5.760 3.864 36.368", "Si 3.871 1.869 33.757", "Si 5.871 5.785 35.003", "Si 6.613 7.634 36.326", "Si 0.004 5.749 33.540", "Si 1.863 1.847 35.014", "Si 1.833 3.895 36.179", "Si 5.948 6.898 38.513", "Si 7.677 1.924 33.620", "Si 1.863 5.878 34.959", "Si 1.401 7.690 36.438", "Si 3.659 4.083 37.575", "Er 5.676 3.975 39.400", "Er 3.044 6.722 39.163", "Er 0.394 1.217 38.985", "Si 0.079 3.909 37.706", "Si 3.244 2.158 38.978", "Si 5.222 1.135 39.633", "Si 0.239 5.863 39.315", "Er 3.417 1.698 41.843", "Er 0.677 4.452 41.851", "Er 5.841 6.790 41.637", "Si 6.653 1.963 41.486", "Si 0.972 7.603 41.480", "Si 3.501 4.554 41.106", "Si 2.927 6.532 42.212", "Si 5.469 3.890 42.260", "Er 1.055 7.014 44.403", "Er 6.006 2.046 44.413", "Er 3.428 4.463 44.232", "Si 4.252 7.311 44.085", "Si 6.288 5.265 44.103", "Si 1.043 2.055 43.442", "Si 0.550 4.080 44.739", "Si 3.055 1.566 44.741", "Er 6.353 4.620 46.962", "Er 3.604 7.373 46.951", "Er 1.033 2.058 46.776", "Si 1.843 4.913 46.637", "Si 3.888 2.868 46.625", "Si 6.413 7.422 46.098", "Si 5.851 1.713 47.321", "Si 0.705 6.878 47.324", "Er 3.966 2.242 49.485", "Er 1.215 4.995 49.491", "Er 6.364 7.386 49.315", "Si 7.196 2.516 49.227", "Si 1.490 0.526 49.229", "Si 4.027 5.053 48.665", "Si 3.459 7.031 49.893", "Si 6.005 4.482 49.894", "Er 1.565 7.548 52.061", "Er 6.525 2.588 52.061", "Er 3.952 4.975 51.882", "Si 4.786 0.121 51.748", "Si 6.797 5.809 51.748", "Si 1.627 2.650 51.205", "Si 1.063 4.636 52.427", "Si 3.613 2.085 52.427"], "doped": ["Si 1.615 5.769 7.691", "Si 1.963 7.694 8.977", "Si 3.883 3.848 10.339", "Si 3.846 5.774 11.701", "Si 5.770 1.927 13.064", "Si 5.772 3.853 14.427", "Si -0.002 7.706 15.791", "Si 7.696 1.932 17.154", "Si 1.615 1.920 7.692", "Si 1.963 3.845 8.977", "Si 3.883 7.698 10.339", "Si 3.846 1.924 11.701", "Si 5.770 5.777 13.064", "Si 5.772 7.703 14.427", "Si -0.003 3.856 15.790", "Si 7.696 5.782 17.154", "Si 5.465 5.769 7.691", "Si 5.813 7.694 8.977", "Si 0.034 3.848 10.339", "Si 7.695 5.774 11.701", "Si 1.921 1.927 13.063", "Si 1.922 3.853 14.426", "Si 3.847 7.706 15.789", "Si 3.846 1.932 17.152", "Si 5.465 1.920 7.691", "Si 5.813 3.845 8.977", "Si 0.034 7.698 10.339", "Si 7.695 1.924 11.701", "Si 1.921 5.777 13.063", "Si 1.922 7.703 14.426", "Si 3.847 3.856 15.789", "Si 3.846 5.782 17.153", "H 0.142 5.769 7.489", "H 2.182 5.769 6.318", "H 2.180 1.920 6.318", "H 0.142 1.920 7.491", "H 3.991 5.769 7.489", "H 6.031 5.769 6.318", "H 3.992 1.920 7.487", "H 6.032 1.920 6.318", "Si 1.922 5.784 18.518", "Si 1.921 7.711 19.881", "Si 3.846 3.863 21.247", "Si 3.846 5.791 22.609", "Si 5.772 1.941 23.976", "Si 5.770 3.870 25.337", "Si -0.001 7.720 26.716", "Si 0.000 1.957 28.071", "Si 1.930 5.792 29.449", "Si 1.917 0.033 30.800", "Si 3.874 3.875 32.244", "Si 1.922 1.935 18.517", "Si 1.922 3.860 19.882", "Si 3.846 7.714 21.245", "Si 3.845 1.939 22.612", "Si 5.773 5.793 23.972", "Si 5.776 7.715 25.341", "Si -0.003 3.875 26.701", "Si -0.001 5.790 28.081", "Si 1.936 1.950 29.428", "Si 1.964 3.859 30.816", "Si 3.853 0.047 32.153", "Si 5.770 5.785 18.516", "Si 5.769 7.711 19.879", "Si 7.694 3.863 21.241", "Si 7.693 5.789 22.602", "Si 1.915 1.943 23.969", "Si 1.914 3.871 25.327", "Si 3.839 7.717 26.685", "Si 3.838 1.945 28.040", "Si 5.749 5.800 29.415", "Si 5.749 0.038 30.757", "Si -0.018 3.859 32.080", "Si 5.770 1.935 18.516", "Si 5.769 3.861 19.880", "Si 7.693 7.714 21.241", "Si 7.692 1.940 22.605", "Si 1.916 5.794 23.966", "Si 1.912 7.718 25.332", "Si 3.836 3.874 26.688", "Si 3.832 5.799 28.052", "Si 5.752 1.960 29.404", "Si 5.735 3.877 30.777", "Si 7.658 0.040 32.122", "Si 3.883 5.865 33.558", "Si 5.808 1.914 35.010", "Si 5.771 3.899 36.298", "Si 3.873 1.909 33.603", "Si 5.846 5.802 34.895", "Si 6.537 7.660 36.226", "Si -0.023 5.775 33.415", "Si 1.851 1.958 34.823", "Si 1.852 3.933 36.106", "Si 6.006 6.956 38.474", "Si 7.632 1.975 33.477", "Si 1.874 5.856 34.791", "Si 1.301 7.750 36.092", "Si 3.677 4.236 37.501", "Er 5.742 3.999 39.379", "Er 3.049 6.740 39.132", "Er 0.469 1.280 38.974", "Si 0.098 3.939 37.622", "Si 3.233 2.618 39.232", "Si 5.215 1.191 39.598", "Si 0.225 5.815 39.362", "Er 3.417 1.642 41.860", "Er 0.684 4.427 41.847", "Er 5.817 6.772 41.626", "Si 6.658 1.937 41.467", "Si 0.987 7.549 41.415", "Si 3.511 4.487 41.077", "Si 2.928 6.491 42.202", "Si 5.484 3.865 42.247", "Er 1.047 6.998 44.384", "Er 6.004 2.021 44.397", "Er 3.428 4.435 44.212", "Si 4.261 7.288 44.081", "Si 6.274 5.270 44.083", "Si 1.079 2.076 43.498", "Si 0.535 4.076 44.739", "Si 3.071 1.539 44.761", "Er 6.347 4.607 46.948", "Er 3.602 7.351 46.945", "Er 1.030 2.048 46.770", "Si 1.843 4.903 46.627", "Si 3.883 2.861 46.631", "Si 6.404 7.402 46.085", "Si 5.846 1.695 47.314", "Si 0.700 6.867 47.310", "Er 3.962 2.234 49.484", "Er 1.213 4.986 49.486", "Er 6.361 7.377 49.309", "Si 7.193 2.506 49.222", "Si 1.486 0.513 49.223", "Si 4.028 5.046 48.673", "Si 3.458 7.027 49.892", "Si 6.005 4.476 49.892", "Er 1.565 7.548 52.061", "Er 6.525 2.588 52.061", "Er 3.952 4.975 51.882", "Si 4.786 0.121 51.748", "Si 6.797 5.809 51.748", "Si 1.627 2.650 51.205", "Si 1.063 4.636 52.427", "Si 3.613 2.085 52.427", "O 1.924 0.179 37.633"]}, "run_times": ["r²SCAN relaxation in our DFT code, 48 runs (145 to 146 atoms): 109 to 470 s each on 16 vCPUs (AMD EPYC).", "search of the dopant's sites with the learned potential PET-MAD (145 atoms): 576 s on 16 vCPUs (Intel Xeon).", "r²SCAN single point in our DFT code, 16 runs (2 to 146 atoms): 3 to 622 s each on 16 vCPUs (AMD EPYC, Intel Xeon).", "HSE06 single point in our DFT code, 4 runs (145 to 146 atoms): 2,251 to 5,384 s each on 60 vCPUs (Intel Xeon).", "r²SCAN relaxation in our DFT code, 4 runs (580 to 581 atoms): 565 to 1,273 s each on 60 vCPUs (AMD EPYC, Intel Xeon).", "r²SCAN single point in our DFT code, 3 runs (580 to 581 atoms): 306 to 801 s each on 32 vCPUs (AMD EPYC).", "run in our DFT code that needed a larger machine (581 atoms): 857 s on 32 vCPUs (AMD EPYC).", "r²SCAN single point in our DFT code (581 atoms): 672 s on 60 vCPUs (Intel Xeon).", "r²SCAN band edges of a bulk crystal in our DFT code, 2 runs (2 atoms): 5 s each on 16 vCPUs (AMD EPYC).", "HSE06 band edges of a bulk crystal in our DFT code (2 atoms): 7 s on 16 vCPUs (AMD EPYC)."]}